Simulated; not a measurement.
{"formula": "Y3Mg3RhAu2", "space_group": "P-62m", "property": "Bader charges", "method": {"name": "r²SCAN, with Bader's analysis of the density", "program": "our DFT code", "known_error": "In our tests on over 100 crystals, our DFT code's and VASP's mean charges of an element differed by 0.01 e in the median, and by about 0.3 e at most, in perchlorates, where our DFT code's match a calculation with all the electrons."}, "notes": ["A Bader charge is not an oxidation state: in a salt it's usually smaller, and in an alloy it also counts how the atoms share the space.", "Our own script averages the atoms' charges, and gives any maximum of the density on a bond between two like atoms of a non-metal or metalloid to those atoms.", "Electrons between the atoms, as in an electride, count as an atom's unless the density has a maximum there.", "The values leave out spin–orbit coupling."], "structure": {"cell": {"a": 7.414, "c": 4.176}, "sites": [["Y", "3f", 0.4027, 0, 0], ["Mg", "3g", 0.7621, 0, 0.5], ["Rh", "1a", 0, 0, 0], ["Au", "2d", "1/3", "2/3", 0.5]], "relaxed_in": "r²SCAN", "starting_structure": "a calculated one from the Open Quantum Materials Database"}, "values": {"mean_charges_e": {"Y": 1.64, "Mg": 1.38, "Rh": -3.71, "Au": -2.68}, "mean_basin_volumes_Å3": {"Y": 17.1, "Mg": 7.7, "Rh": 45.0, "Au": 39.7}}, "ground_state": {"method": "r²SCAN", "program": "our DFT code", "energy_above_hull_meV_per_atom": 21, "magnetic_order": "none"}, "run_times": {"this_property": ["Our DFT code, r²SCAN single point with Bader charges (9 atoms, 588 k-points): 31 s on 4 vCPUs (AMD EPYC)."]}}